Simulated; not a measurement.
{"formula": "Cu2Ag5Zn4", "space_group": "C2/m", "property": "orbital make-up of the electronic states", "method": {"name": "r²SCAN, with Löwdin's projections of the states", "program": "our DFT code", "known_error": "In our tests on 61 crystals, our DFT code and VASP agreed within 0.05 eV on a centre and 1 point on a share nine times in ten, but another choice of orbitals often changes a share by 10 to 60% of itself, and typically moves a centre by 0.1 eV, or by 0.3 for an early metal's d and 0.7 for a metal's p."}, "notes": ["Our DFT code projects the states on free atoms' orbitals, made orthogonal by Löwdin's method, and our own script averages over energy, so counts and shares are approximate.", "A shell's centre is the mean energy of the middle 80% of its filled states, over all its element's atoms, and its marks are the means around their 10% and 90% points. Its count includes its share of the bonds, so a formally empty shell has one too.", "In our tests against measurement (in arXiv:1505.05245 and arXiv:2007.11150), r²SCAN put the d states of Zn and Cd 1.6 to 3.2 eV too high.", "Energies are from the Fermi level, and states are counted down to −12 eV, or −17 for Zn 3d. A shell may have gaps between its marks, so its centre is a mean and needn't be a level. Weight in a distant band can pull a mark far out, and the centre too.", "Densities of states are of both spins, and are converged to about 5%, except beside narrow peaks and in dips. Those at the Fermi level are averaged over about 0.1 eV, so beside a steep edge they take in its tail."], "caution": "Some of these results are doubtful; see the notes after them.", "structure": {"cell": {"a": 16.771, "b": 2.883, "c": 7.084, "beta": 105.51}, "sites": [["Cu", "4i", 0.0666, 0, 0.4377], ["Ag", "2a", 0, 0, 0], ["Ag", "4i", 0.2946, 0, 0.3749], ["Ag", "4i", 0.3576, 0, 0.7862], ["Zn", "4i", 0.1827, 0, 0.9326], ["Zn", "4i", 0.4451, 0, 0.2717]], "relaxed_in": "r²SCAN", "starting_structure": "a calculated one from the Alexandria database"}, "values": {"filled_shells": {"Cu 3d": {"electrons_per_atom": 9.8, "centre_eV": -2.96, "lower_mark_eV": -4.3, "upper_mark_eV": -2.2}, "Ag 4d": {"electrons_per_atom": 9.9, "centre_eV": -5.07, "lower_mark_eV": -6.3, "upper_mark_eV": -3.6}, "Zn 3d": {"electrons_per_atom": 10.0, "centre_eV": -7.78, "lower_mark_eV": -8.2, "upper_mark_eV": -7.1}}, "states_at_the_fermi_level_per_eV_per_atom": 0.26, "mean_states_per_eV_per_atom_in_ranges_from_the_fermi_level": {"−1.5 to 0 eV": 0.28, "−0.3 to 0 eV": 0.26, "0 to 0.3 eV": 0.25, "0 to 1.5 eV": 0.23}, "shares_at_the_fermi_level_percent": {"Ag 4d": 6, "Cu 3d": 5, "Zn 3d": 1, "the rest": 88}, "states_at_the_fermi_level_per_eV_per_atom_of_its_element": {"Cu 3d": 0.074, "Ag 4d": 0.037, "Zn 3d": 0.006}}, "ground_state": {"method": "r²SCAN", "program": "our DFT code", "energy_above_hull_meV_per_atom": 66, "magnetic_order": "none"}, "notes_on_the_results": {"notes": ["Within 1.5 eV of the Fermi level the density of states, per eV and atom and averaged over about 0.1 eV, is highest (0.34) at −1.25 eV. Within 1.5 eV of the Fermi level it is lowest (0.21) at +1.05 eV.", "The rest of the states lies in shells that aren't named, such as most elements' outer s, or in no orbital, as between the atoms. At the Fermi level it is so large that the named shells are a poor description. Most metals' empty p shells aren't projected on, so their neighbours' counts and shares take in part of that weight."]}, "run_times": {"this_property": ["Our DFT code, r²SCAN single point with density of states (11 atoms, 720 k-points, 5,290-point k-mesh for the density of states): 93 s on 16 vCPUs (AMD EPYC)."]}}